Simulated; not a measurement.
{"formula": "Ti2Ir2Au", "space_group": "P4/mbm", "property": "relaxed structure and formation energy", "method": {"name": "r²SCAN", "program": "dft", "known_error": "On alloys and other crystals with few anions or none in our tests, it missed measured formation enthalpies by 0.05 eV per atom and volumes by 1.5% on average. Its competing phases and elements may have used any of our builds. Put on one zero, their energies agreed within 0.13 meV per atom in nine of ten, but about one magnetic run in fifty ended in another state."}, "notes": ["A learned potential took the relaxation's first steps, and DFT finished it. No distortion of lower symmetry was looked for, except any that an order of spins or orbitals brings, so the crystal may be unstable against one.", "The values with spin–orbit coupling rest on a further run, with no atom moved. All the others leave it out.", "The hull is built from a list of measured and predicted phases of these elements, in the same method. Most of those were relaxed by a learned potential and then loosely by DFT, which in a few left the potential's cell as it was.", "In our tests the cohesive energies of 22 transition metals missed by 0.4 eV per atom on average, and a compound carries its elements' errors in proportion.", "The states at the Fermi level are averaged over about 0.1 eV.", "The formation energy is relative to ω-Ti (lower in r²SCAN than its usual form), fcc Ir and fcc Au.", "Our list of phases has no other structure of this formula, so none was compared."], "structure": {"cell": {"a": 7.356, "c": 2.937}, "sites": [["Ti", "4g", 0.1594, 0.6594, 0], ["Ir", "4h", 0.363, 0.863, 0.5], ["Au", "2b", 0, 0, 0.5]], "relaxed_in": "r²SCAN", "before_relaxation": {"source": "a calculated one from the Alexandria database", "space_group": "P4/mbm", "cell": {"a": 7.417, "c": 2.943}, "sites": [["Ti", "4g", 0.1598, 0.6598, 0], ["Ir", "4h", 0.3634, 0.8634, 0.5], ["Au", "2b", 0, 0, 0.5]]}}, "values": {"formation_energy_eV_per_atom": -0.732, "energy_above_hull_meV_per_atom": 66, "cohesive_energy_eV_per_atom": 6.14, "band_gap_eV": 0.0, "states_at_fermi_level_per_eV_per_atom": 0.51, "unenhanced_sommerfeld_coefficient_mJ_per_K2_per_mol_of_atoms": 1.19, "density_g_per_cm3": 14.15, "volume_Å3_per_atom": 15.9, "magnetic_order": "none", "formation_energy_with_spin_orbit_eV_per_atom": -0.733, "band_gap_with_spin_orbit_eV": 0.0, "states_at_fermi_level_with_spin_orbit_per_eV_per_atom": 0.48, "dimensions_of_bonding": 3, "is_polar": false, "nearest_neighbours_Å": {"Ti–Ir": 2.58, "Ir–Au": 2.85}, "neighbours": {"Ti": "6 Ir (2 at 2.58 and 4 at 2.63 Å), 3 Ti (2 at 2.94 and 1 at 3.32 Å) and 4 Au at 3.13 Å", "Ir": "6 Ti (2 at 2.58 and 4 at 2.63 Å), 3 Ir (1 at 2.85 and 2 at 2.94 Å) and 2 Au at 2.85 Å", "Au": "4 Ir at 2.85 Å, 2 Au at 2.94 Å and 8 Ti at 3.13 Å"}, "lowest_mixture_of_other_formulas": [{"formula": "Ti3Ir4", "space_group": "P-1", "share_of_atoms": 0.7, "formation_energy_eV_per_atom": -0.93, "structure_is_by_analogy": true}, {"formula": "TiAu2", "space_group": "Cmcm", "share_of_atoms": 0.3, "formation_energy_eV_per_atom": -0.489, "structure_is_from": "our own calculations"}], "energy_above_that_mixture_meV_per_atom": 66}, "notes_on_the_results": {"notes": ["No lower state came from starting with parallel or opposed spins."]}, "run_times": {"relaxation_and_ground_state": ["The learned potential PET-MAD, first guess at the structure, which DFT may not use (10 atoms): 10 s on 4 vCPUs (Intel Xeon).", "r²SCAN single point, 10 runs: from 14 s (10 atoms, 192 k-points, light settings) to 49 s (20 atoms, 96 k-points, spin-polarised, light settings) on 4 vCPUs (Intel Xeon), summing to 5.4 min.", "r²SCAN single point (20 atoms, 96 k-points, spin-polarised, light settings): 20 s on 16 vCPUs (Intel Xeon).", "r²SCAN relaxation, 2 runs (10 atoms): 6 s (550 k-points, 3 steps) and 8 s (252 k-points, 5 steps) on 16 vCPUs.", "r²SCAN single point with band energies (10 atoms, 288 k-points, bands at 158 k-points): 14 s on 16 vCPUs (Intel Xeon).", "r²SCAN single point with density of states (10 atoms, 108 k-points, 864-point k-mesh for the density of states): 25 s on 4 vCPUs (Intel Xeon).", "r²SCAN+SOC single point with density of states (10 atoms, 108 k-points, 864-point k-mesh for the density of states): 31 s on 16 vCPUs (Intel Xeon).", "Together these used 45 vCPU-minutes."]}}